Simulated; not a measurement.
{"step": "RuCl(CO)3* + AlH3Cl* → RuHCl(CO)3* + AlH2Cl*", "face": "Ru(0001)", "about": "Part of a network of reactions for the thermal atomic layer deposition of Ru on itself. The slab was cut from the crystal at rev-vdW-DF2's lattice (a = 2.711, c = 4.276 Å), and is 6.4 Å thick, with its lowest 50% of atoms held. In rev-vdW-DF2's tests of this slab with Cl, CO and an adatom, a finer k-mesh than the energies' moved an energy of adsorption by up to 0.01 eV (0.5%), a wider cell (where the site was the same) by 0.01 eV (0.6%), and more held layers by 0.07 eV (3.3%), where the percentages are of those energies' mean size.", "method": "Plane-wave PAW DFT in our DFT code. rev-vdW-DF2 made the structures and vibrations, from starts that learned potentials proposed, and r²SCAN+rVV10, optB88-vdW and RPBE are single points on those structures. optB88-vdW is close kin to rev-vdW-DF2, so their agreement shows little, and RPBE has no dispersion, so it binds large fragments too weakly. A star marks what is adsorbed. Each fragment is alone in its cell on a clean face, where a film that grows is crowded and rough. Energies are electronic, with no zero-point energy unless they say so. The slab is Ru100, with its lowest 50 atoms held, in a cell of 1.59 nm² by 25 Å, with a dipole correction. Its k-mesh is 2×2 shifted for structures and 3×3 shifted for energies, which are extrapolated from a Gaussian smearing of 0.2 eV. Each energy had a search for lower electronic states. rev-vdW-DF2's also tested for a magnet, and the other methods have spin only where it found one. Wavenumbers are with the slab held still, so by the reduced mass the stretch of a bond to one of its atoms is too low, by up to about half where that atom is much the lighter. Reactants and products are each at their lowest found, and apart, from runs that aren't among those timed here. Atoms count as bonded within 1.22 times the sum of their covalent radii plus 0.1 Å, and hollows of different stacking aren't told apart.", "search": "The learned potential PET-MAD began 18 scans and 40 guesses with the bonds half made, and refined the lowest, which it also tried at 24 other places. Another learned potential climbed from 32 copies of the lowest tops. DFT tried 2 of the lowest paths, and a lower one may exist. Moves between sites and conformers are taken to be faster than the step. One calculator jumped between all these structures, which is the likely cause of any warning on its trajectory's energy.", "known_errors": ["Against 15 barriers of small molecules on Ru, Rh, Ir and NiAl, derived from measurements (three are those of functionals that match molecular beams, one of them RPBE), the mean absolute error was 0.41 eV (46% of the mean size) in rev-vdW-DF2, 0.50 (55%) in r²SCAN+rVV10, 0.35 (39%) in optB88-vdW and 0.16 (18%) in RPBE. On average rev-vdW-DF2 put the 7 from the gas 0.56 eV (77%) too low, the 5 splittings on the surface 0.29 eV (31%) too low and the 3 recombinations 0.28 eV (22%) too high. In rev-vdW-DF2, 29 differences between them of over 0.2 eV (0.87 on average) were 58% off, and 86% had the right sign. So rev-vdW-DF2 missed our pass mark (0.2 eV and 25%, with differences under 50% off and 85% right in sign). RPBE met it. Trends between faces are barely tested. No measured case had a halogen, a precursor or a large ligand, or was on Mo or a silicide.", "In all 26 whole reactions that were checked against tabulated enthalpies (of metal halides, carbonyls and RuO₄), all four methods put the way from the gaseous precursor to the film too far uphill, by a mean 1.6 to 1.9 eV a molecule (47% to 57% of the mean size). Their spread doesn't show this error, and how it's shared among the steps is unknown.", "A random 162 steps were searched again on PET-MAD alone, about three times as hard and from another seed. In rev-vdW-DF2 its top was over 0.1 eV lower (about 14% of a typical barrier) in 24, and that much higher in 11. Only 10 of the lower ones were converged saddles that lead to the products, and those were at most 0.5 eV lower.", "As a test of the program alone, VASP made r²SCAN+rVV10 single points on the same structures for 1099 steps of smaller fragments without spin. Its barriers differed from our DFT code's by a mean 0.004 eV (0.6% of their mean size), and by at most 0.03."], "outcome": "On the lowest proposed path DFT couldn't converge this step's saddle, so the barrier is only an estimate, which may be too high or too low. The top is no stationary point: DFT relaxed it with its reacting coordinates held where PET-MAD's path was highest, and with springs on any other bond within the adsorbate that was about to part. ", "reaction_energy_eV": {"rev-vdW-DF2": 0.57, "r²SCAN+rVV10": 0.62, "optB88-vdW": 0.59, "RPBE": 0.53, "range": "0.09 eV, 16% of their mean size (0.05 eV without RPBE)", "signs": "agree"}, "in_rev-vdW-DF2": {"apart": {"RuCl(CO)3*": "Ru to 3 Ru; C to 1 Ru (×2); C to 3 Ru; Cl to 1 Ru", "AlH3Cl*": "Al to 3 Ru; H to 1 Ru (×3)", "AlH2Cl*": "Al to 3 Ru; H to 1 Ru (×2)", "RuHCl(CO)3*": "Ru to 3 Ru; C to 2 Ru; O to 1 Ru; C to 3 Ru; Cl to 1 Ru; H to 1 Ru"}, "at_the_top": {"bonds_to_the_slab_Å": {"Ru1–Ru(s)": [2.69, 2.78], "C4–Ru(s)": [2.02], "Cl8–Ru(s)": [2.46, 2.55, 2.67], "Al9–Ru(s)": [2.43, 2.47, 2.9], "H11–Ru(s)": [1.77], "H12–Ru(s)": [1.68], "H13–Ru(s)": [1.68]}, "own_bonds_Å": {"Ru1–C2": 1.89, "C2–O3": 1.15, "Ru1–C4": 1.98, "C4–O5": 1.22, "Ru1–C6": 1.91, "C6–O7": 1.15, "Ru1–Cl8": 2.71, "Al9–Cl10": 2.1, "Ru1–H11": 1.93, "Al9–H12": 1.87, "Al9–H13": 1.89}, "bader_charge_e": -0.33, "bader_charges_e": {"Ru1": 0.65, "C2": 0.93, "O3": -1.1, "C4": 0.65, "O5": -1.1, "C6": 0.96, "O7": -1.09, "Cl8": -0.45, "Al9": 2.03, "Cl10": -0.79}, "work_function_eV": {"clean": 5.29, "with_it": 5.51}, "d_band_centre_of_the_bonded_atoms_when_clean_eV": -1.46, "largest_move_of_a_slab_atom_Å": 0.11, "wavenumbers_cm-1": "72i 28 48 51 62 67 73 81 94 106 124 136 151 199 209 222 225 309 370 381 394 409 431 446 454 485 499 527 565 604 763 878 887 1288 1584 1718 1731 1976 2021", "structure_Å": "Ru1 0.00 0.00 2.33; C2 1.37 1.03 3.11; O3 2.15 1.66 3.68; C4 -1.05 1.62 1.89; O5 -1.61 2.60 2.34; C6 -0.70 -0.40 4.05; O7 -1.17 -0.57 5.09; Cl8 1.94 -1.86 2.01; Al9 -2.05 -3.89 2.01; Cl10 -2.02 -3.95 4.11; H11 -1.48 -1.12 1.79; H12 -0.23 -3.67 1.66; H13 -3.84 -3.39 1.66; Ru(s) 0.73 -1.26 -0.04; Ru(s) -0.64 1.13 -0.03; Ru(s) 3.42 -1.26 0.03; Ru(s) 2.07 -3.62 0.00; Ru(s) -3.44 -3.61 0.04; Ru(s) -2.02 -5.99 0.02; Ru(s) -0.61 -3.66 0.02; Ru(s) -1.97 -1.24 0.09"}}, "notes": ["Whatever has over nine atoms other than H is in a wider cell than the rest. Each energy is taken against its own cell's clean slab."], "notes_on_the_results": {"doubts": ["RuCl(CO)3* has a ligand that touches its Ru only by another atom than the usual C, which is 2.65 Å away.", "RuHCl(CO)3* has a ligand that touches its Ru only by another atom than the usual C, which is 2.70 Å away."]}, "run_times": ["a search for a fragment's poses with the learned potential PET-MAD (108 atoms): 1,281 s on 16 vCPUs (AMD EPYC).", "a search for a step's saddles with the learned potential PET-MAD (113 atoms): 3,514 s on 16 vCPUs (Intel Xeon).", "rev-vdW-DF2 search for a saddle and its ends in our DFT code, with the learned potential PET-MAD choosing the steps (113 atoms): 2,721 s on 16 vCPUs (AMD EPYC).", "rev-vdW-DF2 relaxation of a slab in our DFT code (100 atoms): 82 s on 16 vCPUs (AMD EPYC).", "rev-vdW-DF2 single point on a slab in our DFT code, with a search for lower electronic states, 3 runs (100 to 113 atoms): 47 to 1,817 s each on 16 vCPUs (AMD EPYC, Intel Xeon).", "r²SCAN+rVV10 single point on a slab in our DFT code, with a search for lower electronic states, 2 runs (100 to 113 atoms): 266 to 335 s each on 16 vCPUs (AMD EPYC).", "optB88-vdW single point on a slab in our DFT code, with a search for lower electronic states, 2 runs (100 to 113 atoms): 78 to 121 s each on 16 vCPUs (AMD EPYC).", "RPBE single point on a slab in our DFT code, with a search for lower electronic states, 2 runs (100 to 113 atoms): 54 to 206 s each on 16 vCPUs (AMD EPYC, Intel Xeon).", "searches for saddles and their ends with a learned potential, and not DFT (113 atoms): 30 s on one shared H100.", "rev-vdW-DF2 force constants of an adsorbate by finite differences in our DFT code, 3 runs (113 atoms): 701 to 1,212 s each on 16 vCPUs (AMD EPYC)."]}